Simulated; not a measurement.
{"formula": "Sc3Ni2Ru", "space_group": "P4/mmm", "property": "Bader charges", "method": {"name": "r²SCAN, with Bader's analysis of the density", "program": "our DFT code", "known_error": "In our tests on over 100 crystals, our DFT code's and VASP's mean charges of an element differed by 0.01 e in the median, and by about 0.3 e at most, in perchlorates, where our DFT code's match a calculation with all the electrons."}, "notes": ["A Bader charge is not an oxidation state: in a salt it's usually smaller, and in an alloy it also counts how the atoms share the space.", "Our own script averages the atoms' charges, and gives any maximum of the density on a bond between two like atoms of a non-metal or metalloid to those atoms.", "Electrons between the atoms, as in an electride, count as an atom's unless the density has a maximum there."], "values": {"mean_charges_e": {"Sc": 1.48, "Ni": -1.39, "Ru": -1.66}, "mean_basin_volumes_Å3": {"Sc": 10.5, "Ni": 20.2, "Ru": 23.0}}, "structure": {"cell": {"a": 3.197, "c": 9.29}, "sites": [["Sc", "1a", 0, 0, 0], ["Sc", "2g", 0, 0, 0.3336], ["Ni", "2h", 0.5, 0.5, 0.1612], ["Ru", "1d", 0.5, 0.5, 0.5]], "relaxed_in": "r²SCAN", "starting_structure": "a calculated one from the Open Quantum Materials Database"}, "ground_state": {"method": "r²SCAN", "program": "our DFT code", "energy_above_hull_meV_per_atom": 5, "magnetic_order": "none"}, "run_times": {"this_property": ["Our DFT code, r²SCAN single point with Bader charges (6 atoms, 968 k-points): 17 s on 4 vCPUs (AMD EPYC)."]}}